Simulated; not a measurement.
{"formula": "YAuSi", "space_group": "Immm", "property": "electric field gradients and quadrupole couplings", "method": {"name": "r²SCAN", "program": "dft", "known_error": "These runs use's own PAW data, which differ from the ground state's."}, "notes": ["The gradients are for atoms at rest. Vzz is the tensor's principal value of largest size. A coupling is the size of eQVzz/h, for the isotope's tabulated quadrupole moment Q (Stone, IAEA, INDC(NDS)-0833, 2021).", "Spin–orbit coupling is left out, which can move the gradients at and beside Au. In our tests it moved some heavy elements' by next to nothing, and Bi's in Bi₂Se₃ by over half."], "caution": "Some of these results are doubtful; see the notes after them.", "structure": {"cell": {"a": 4.252, "b": 7.463, "c": 7.792}, "sites": [["Y", "4i", 0, 0, 0.2615], ["Au", "4g", 0, 0.3156, 0], ["Si", "4h", 0, 0.3435, 0.5]], "relaxed_in": "r²SCAN", "starting_structure": "a calculated one from the Alexandria database"}, "values": {"sites": {"Y": {"Vzz_1e21_V_per_m2": -1.36, "asymmetry": 0.84}, "Au": {"Vzz_1e21_V_per_m2": 42.1, "asymmetry": 0.0, "Vzz_axis": "along c", "isotope": "197Au", "quadrupole_coupling_size_MHz": 557, "highest_NQR_line_MHz": 278}, "Si": {"Vzz_1e21_V_per_m2": -0.82, "asymmetry": 0.47}}}, "ground_state": {"method": "r²SCAN", "program": "dft", "energy_above_hull_meV_per_atom": 28, "magnetic_order": "none"}, "notes_on_the_results": {"notes": ["By Löwdin's projections in the DFT code, Au's d orbitals hold 9.55 electrons, and dxy + dx²−y² − (dxz + dyz)/2 − dz² is −0.07, with z along the axis of Vzz. These counts move charge from anions to cations, so they compare only between sites with like neighbours, and to about 0.03 electron. A positive imbalance makes Vzz more positive, but uneven p orbitals, which aren't counted, often outweigh it.", "The gradient at Au is less sure than the known error says. Those of linear gold(I) were 11 to 38% too small, and those of square-planar gold(III) up to 1.9 mm/s off, most of all where the measured one is near zero.", "At Y and Si, a coarser mesh of k-points may change the gradient by up to a quarter, or by 0.04 × 10²¹ V/m² where it is small.", "Where the asymmetry is near 1, Vzz's sign and axis say little.", "The remaining notes are on the crystal's structure and ground state.", "The crystal lies 28 meV per atom above another structure of this formula, a measured one (COD 1510299) in space group P6_3mc."]}, "run_times": {"this_property": ["r²SCAN single point with electric field gradients (6 atoms, 3,600 k-points): 2.1 min on 4 vCPUs (Intel Xeon).", "r²SCAN single point with electric field gradients on a coarser k-mesh as a check (6 atoms, 1,600 k-points): 62 s on 4 vCPUs (Intel Xeon).", "r²SCAN single point (6 atoms, 768 k-points): 14 s on 4 vCPUs (Intel Xeon).", "Together these used 13 vCPU-minutes."]}}